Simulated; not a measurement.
{"material": "amorphous Ni₆₇Ca₁₆P₁₂W₅", "family": "amorphous metals", "design": {"base": "Ni", "second": "P", "second_percent": 12, "third": "W", "third_percent": 5, "fourth": "Ca", "fourth_percent": 16}, "nominal_atomic_percent": {"Ca": 16.0, "Ni": 67.0, "P": 12.0, "W": 5.0}, "method": "One cell of this glass, which learned potentials quenched from the melt and DFT then relaxed. One cell's values scatter about the glass's. So fast a quench leaves more disorder than a real glass has, and the composition may really crystallise or unmix. VASP then calculated the cells in r²SCAN at one k-point, without spin. A cell counts as relaxed if no force is over 0.15 eV/Å. For the moduli, our DFT code relaxed the atoms of this cell further, to a tolerance of 0.01 eV/Å, in r²SCAN at one k-point, at VASP's volume and with spin treated as in VASP. No atom moved by more than 0.03 Å. Our DFT code then relaxed the atoms again under each of six strains, at ±1%. A cell gives no moduli if an atom then moves by over 0.15 Å. One k-point is coarse for a metal, so a finer mesh could move the moduli either way. The moduli are Voigt's averages, an upper bound. Neighbours are counted within the mean of their solid-angle shells (but within 0.4 Å of the sum of their covalent radii for a pair of B or P with B, Si, P or Ge), and their means are over the atoms. The mean bond length averages each kind of bond's median. The formation energy is from the elements' crystals and molecules, whose runs had their own cutoff and k-meshes, with no correction.", "check_against_measurements": {"summary": "Against measurements on amorphous metals, this method's mean error, and its root-mean-square error in a change, were: density 3% high and 9% (31 cases); Young's modulus 9% low and 17% (58 cases, and 2 with no value). Over amorphous materials of all sorts, they were 1% high and 2% for 50 bond lengths, and 1% high and 13% for 53 coordination numbers. No formation energy or thermal conductivity was compared. Magnetisations were compared almost only for alloys rich in Fe, Co and Ni. The spins start parallel, so a dilute alloy can keep a moment here and really be no ferromagnet, as Co₄₅Y₅₅ did, with 0.12 T. Moduli for which DFT relaxed the atoms under strain, as here, weren't compared with measurements. In those that were, a learned potential proposed how the atoms shift, which relaxes them less fully, and so gives stiffer values. So this record's method is probably further below measured moduli, on average, than that comparison shows.", "properties": {"density": {"bar": "missed, with an error in a change of 9%, against a bar of 5.5% and 80% for predicting no change", "least_change_taken_as_resolved": "10%"}, "Young's modulus": {"bar": "unchecked", "least_change_taken_as_resolved": "22%"}}}, "atoms_in_the_cell": {"Ca": 16, "Ni": 67, "P": 12, "W": 5}, "density_g_per_cm3": 6.901, "youngs_modulus_gpa": 87.261, "mean_coordination": 11.38, "mean_bond_length_angstrom": 2.651, "formation_energy_ev_per_atom": -0.208, "bulk_modulus_gpa": 112.276, "shear_modulus_gpa": 31.836, "failures": [], "structure_from_the_learned_potential": {"cubic_cell_side_angstrom": 11.237, "positions_angstrom": {"Ca": [[4.695, 9.55, 0.112], [6.859, 9.163, 4.951], [10.221, 4.04, 5.704], [8.505, 3.155, 2.715], [5.374, 5.167, 9.015], [9.555, 0.012, 0.91], [10.761, 8.938, 10.045], [8.372, 10.905, 7.404], [3.841, 3.636, 0.59], [1.418, 5.791, 1.088], [6.76, 5.72, 4.08], [0.516, 6.864, 7.394], [6.168, 1.175, 0.963], [10.111, 7.957, 4.775], [9.723, 3.909, 11.029], [7.325, 7.52, 10.593]], "Ni": [[1.641, 9.258, 4.868], [7.747, 1.706, 9.96], [11.201, 9.477, 6.913], [1.81, 4.675, 5.845], [3.708, 10.43, 8.819], [4.843, 7.508, 6.04], [5.983, 5.528, 6.574], [1.422, 4.45, 8.178], [5.624, 3.268, 5.764], [2.452, 8.001, 10.257], [5.61, 0.694, 5.676], [4.138, 5.361, 5.038], [6.598, 2.021, 7.662], [2.36, 2.367, 2.553], [1.169, 0.39, 1.505], [8.572, 7.999, 2.158], [3.899, 1.051, 10.452], [2.741, 5.682, 9.661], [5.922, 0.2, 9.146], [7.248, 0.419, 3.545], [3.206, 6.224, 7.344], [7.988, 5.754, 1.502], [2.289, 6.891, 5.18], [6.82, 3.949, 0.08], [1.205, 2.67, 4.681], [2.127, 10.61, 10.771], [4.27, 0.853, 3.209], [0.373, 5.862, 9.856], [3.836, 10.352, 4.972], [1.275, 3.586, 10.445], [1.269, 7.616, 3.116], [10.156, 4.511, 8.443], [3.753, 3.908, 6.96], [2.817, 10.007, 2.57], [8.205, 5.834, 7.617], [0.119, 2.489, 8.527], [0.354, 1.277, 10.633], [4.333, 6.623, 11.185], [4.413, 7.902, 8.775], [5.119, 9.948, 6.997], [6.796, 7.776, 7.439], [10.914, 1.389, 3.173], [3.189, 3.114, 9.122], [0.219, 9.896, 2.859], [7.693, 3.848, 9.042], [3.267, 7.809, 1.591], [1.881, 2.477, 6.978], [4.278, 5.839, 2.611], [9.11, 10.19, 3.362], [2.418, 4.594, 3.519], [1.598, 9.623, 8.651], [10.178, 6.035, 2.655], [9.176, 8.043, 7.785], [10.906, 10.751, 4.975], [5.567, 2.534, 9.731], [10.929, 1.416, 6.328], [9.078, 2.445, 7.652], [9.861, 6.747, 0.26], [7.792, 2.126, 5.426], [0.124, 3.82, 2.842], [5.254, 9.963, 2.945], [2.05, 0.973, 8.947], [1.296, 8.921, 0.963], [11.115, 0.025, 8.447], [4.489, 3.5, 3.499], [3.466, 1.91, 5.267], [5.92, 7.717, 2.14]], "P": [[5.894, 5.653, 1.127], [10.703, 8.086, 1.805], [5.96, 2.063, 3.982], [0.665, 2.576, 1.147], [7.24, 9.736, 2.093], [6.101, 9.321, 8.795], [9.588, 6.443, 9.266], [9.736, 1.285, 9.486], [7.476, 3.901, 6.835], [3.292, 0.651, 1.253], [0.641, 5.689, 4.096], [9.295, 0.869, 4.525]], "W": [[4.216, 1.393, 7.643], [1.835, 11.236, 6.666], [3.909, 8.062, 3.848], [2.952, 8.76, 6.862], [1.813, 0.408, 4.066]]}}, "structure_relaxed_by_dft": {"cubic_cell_side_angstrom": 11.217, "positions_angstrom": {"Ca": [[4.69, 9.524, 0.095], [6.876, 9.079, 4.883], [10.206, 3.991, 5.695], [8.47, 3.104, 2.742], [5.351, 5.106, 8.834], [9.491, 0.043, 0.938], [10.67, 9.034, 10.0], [8.335, 10.883, 7.367], [3.836, 3.639, 0.59], [1.412, 5.768, 1.117], [6.798, 5.682, 3.964], [0.501, 6.868, 7.335], [6.148, 1.17, 1.009], [10.04, 7.913, 4.759], [9.696, 3.937, 11.055], [7.281, 7.395, 10.509]], "Ni": [[1.632, 9.217, 4.861], [7.755, 1.745, 10.005], [11.191, 9.483, 6.914], [1.737, 4.715, 5.835], [3.753, 10.457, 8.717], [4.825, 7.505, 5.964], [6.163, 5.671, 6.46], [1.401, 4.433, 8.15], [5.602, 3.357, 5.802], [2.376, 7.914, 10.193], [5.661, 0.645, 5.872], [4.187, 5.34, 5.058], [6.612, 2.075, 7.685], [2.34, 2.353, 2.541], [1.138, 0.41, 1.504], [8.528, 7.994, 2.115], [3.928, 1.039, 10.415], [2.767, 5.617, 9.63], [5.946, 0.238, 9.101], [7.181, 0.409, 3.611], [3.162, 6.246, 7.347], [7.975, 5.717, 1.456], [2.34, 6.864, 5.132], [6.817, 3.959, 0.076], [1.267, 2.667, 4.662], [2.145, 10.575, 10.784], [4.213, 0.813, 3.203], [0.452, 5.974, 9.854], [3.887, 10.285, 4.974], [1.222, 3.634, 10.416], [1.224, 7.588, 3.135], [10.209, 4.521, 8.47], [3.627, 3.907, 6.912], [2.769, 9.981, 2.545], [8.26, 5.839, 7.614], [0.118, 2.472, 8.5], [0.35, 1.269, 10.596], [4.342, 6.608, 11.106], [4.399, 7.904, 8.774], [5.175, 9.755, 6.982], [6.821, 7.821, 7.419], [10.895, 1.385, 3.244], [3.167, 3.139, 9.144], [0.208, 9.873, 2.843], [7.703, 3.862, 9.049], [3.249, 7.775, 1.536], [1.828, 2.446, 6.941], [4.271, 5.807, 2.633], [9.068, 10.199, 3.336], [2.409, 4.579, 3.539], [1.617, 9.627, 8.652], [10.126, 5.998, 2.625], [9.193, 8.035, 7.71], [10.84, 10.659, 4.951], [5.573, 2.539, 9.748], [10.913, 1.374, 6.248], [9.08, 2.416, 7.673], [9.864, 6.76, 0.244], [7.736, 2.137, 5.447], [0.103, 3.79, 2.835], [5.239, 9.944, 2.912], [2.054, 0.977, 8.964], [1.271, 8.871, 0.937], [11.105, 0.073, 8.377], [4.438, 3.478, 3.555], [3.545, 1.836, 5.303], [5.876, 7.698, 2.074]], "P": [[5.859, 5.639, 1.122], [10.657, 8.084, 1.818], [5.835, 1.986, 4.13], [0.667, 2.577, 1.129], [7.201, 9.733, 2.046], [6.12, 9.325, 8.85], [9.634, 6.468, 9.243], [9.718, 1.258, 9.497], [7.5, 3.924, 6.829], [3.267, 0.655, 1.225], [0.596, 5.663, 4.079], [9.243, 0.861, 4.57]], "W": [[4.193, 1.499, 7.707], [1.912, 11.209, 6.68], [3.883, 8.06, 3.774], [2.941, 8.716, 6.85], [1.802, 0.38, 4.126]]}}, "run_times": ["tight r²SCAN relaxation in our DFT code, 6 runs (100 atoms): 26 to 71 s each on 16 vCPUs (AMD EPYC, Intel Xeon).", "r²SCAN relaxations in our DFT code at a strain of each sign, 29 runs (100 atoms): 58 to 243 s each on 16 vCPUs (AMD EPYC, Intel Xeon)."]}